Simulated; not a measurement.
{"formula": "Eu2OI2", "space_group": "Ibam", "property": "magnetic ground state among collinear orders", "method": {"name": "r²SCAN+rVV10", "program": "dft", "known_error": "On compounds whose moments are Eu's in our tests, it told rightly whether a magnet has a net moment or is an antiferromagnet in 40 of 65, gave a net moment to 25 of the 51 antiferromagnets, and gave moments to all 6 that have no magnetic order. Its competing phases and elements may have used one too. Put on one zero, their energies agreed within 0.13 meV per atom in nine of ten, but about one magnetic run in fifty ended in another state."}, "notes": ["The moments are spins alone, and a site's is that within a sphere whose radius is about 0.4 of its atom's shortest bond.", "The values with spin–orbit coupling rest on a further run, with no atom moved and the spins started along c. All the others leave it out.", "The polarisation is averaged over about 0.1 eV.", "r²SCAN can make the volume of a compound of divalent Eu 5% too small."], "caution": "Some of these results are doubtful; see the notes after them.", "values": {"magnetic_order": "ferromagnetic", "kind_of_order_is_decided_in_this_method": false, "net_moment_μB_per_formula_unit": 14.0, "magnetisation_T": 1.1, "site_moments_μB": {"Eu": 6.66, "O": -0.08}, "spin_polarisation_at_fermi_level_percent": 100, "whole_band_gap_of_the_insulating_spin_eV": 3.56, "with_spin_orbit": {"sizes_of_spin_moments_μB": {"Eu": 6.63}, "net_spin_moment_μB_per_formula_unit": 13.95}, "without_it_on_the_same_k_points": {"sizes_of_spin_moments_μB": {"Eu": 6.66}, "net_spin_moment_μB_per_formula_unit": 14.0}, "list_of_orders": [{"order": "parallel spins", "energy_meV_per_magnetic_atom": 0}, {"order": "spins opposed in none of the Eu–Eu pairs at 3.46 Å, 2/3 at 5.28 Å, none at 6.37 Å, all at 6.48 Å and none at 7.29 Å", "energy_meV_per_magnetic_atom": 2.6}, {"order": "spins opposed in none of the Eu–Eu pairs at 3.46 Å, 2/3 at 5.28 Å, none at 6.37 Å, half at 6.48 Å and all at 7.29 Å", "energy_meV_per_magnetic_atom": 3.0}, {"order": "spins opposed in half of the Eu–Eu pairs at 3.46 Å, half at 5.28 Å, none at 6.37 Å, half at 6.48 Å and none at 7.29 Å", "energy_meV_per_magnetic_atom": 10.0}]}, "structure": {"cell": {"a": 7.29, "b": 12.786, "c": 6.369}, "sites": [["Eu", "8j", 0.1755, 0.0909, 0], ["O", "4a", 0, 0, 0.25], ["I", "8j", 0.1512, 0.3502, 0]], "relaxed_in": "r²SCAN+rVV10", "starting_structure": "a calculated one from the Materials Project"}, "ground_state": {"method": "r²SCAN+rVV10", "program": "dft", "energy_above_hull_meV_per_atom": 1}, "notes_on_the_results": {"notes": ["By their coarse meshes of k-points, the list's energies can be several meV off.", "The magnetic order is undecided, since the lowest states are too close to rank with confidence. One of them has opposed spins and no net moment, and the values are for another. The pairs that I bridges at over 140° are Eu–I–Eu at 6.48 Å (155°) and 7.29 Å (157°).", "This is the lowest state found from 11 collinear starts. The list's distances and energies, per Eu, are from rougher runs with fewer k-points, on the structure relaxed from parallel spins. With the full k-points, and relaxed only where that promised a gain, the best other state lies 2.5 meV per Eu higher. The list leaves out further states, from +10.9 up.", "It is a half-metal, with its gap in the minority spin. r²SCAN puts europium's filled 4f states too high, which often closes a gap, and then makes its magnetic order and spin polarisation unreliable. In that functional the crystal's electrons nearly fill whole bands, so the real one may well be a semiconductor.", "Spin–orbit coupling takes the ground state's density of states at the Fermi level from 0.13 to 1.13 per eV per atom. So large a change may come from a sharp peak, and is then unreliable.", "r²SCAN+rVV10 can choose the wrong magnetic order in a metal."]}}